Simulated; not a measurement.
{"formula": "Rb3SiS3", "space_group": "C2/m", "property": "electric field gradients and quadrupole couplings", "method": {"name": "r²SCAN+rVV10", "program": "dft", "known_error": "In our tests on 74 crystals, 83 quadrupole couplings of various elements lay typically 10% from the measured ones, and within 25% four times in five, though small ones can be far off."}, "notes": ["The gradients are for atoms at rest. Vzz is the tensor's principal value of largest size. A coupling is the size of eQVzz/h, for the isotope's tabulated quadrupole moment Q (Stone, IAEA, INDC(NDS)-0833, 2021). A site's number counts its element's sites in the structure's order.", "The remaining notes are on the crystal's structure and ground state.", "The gap in r²SCAN+rVV10 is typically 20 to 30% too narrow, by our tests."], "caution": "Some of these results are doubtful; see the notes after them.", "values": {"sites": {"Rb1": {"Vzz_1e21_V_per_m2": 6.44, "asymmetry": 0.94, "Vzz_axis": "at 79° to its shortest bond (to S)", "isotope": "87Rb", "quadrupole_coupling_size_MHz": 20.8, "highest_NQR_line_MHz": 11.8}, "Rb2": {"Vzz_1e21_V_per_m2": -4.47, "asymmetry": 0.49, "Vzz_axis": "towards a neighbouring S", "isotope": "87Rb", "quadrupole_coupling_size_MHz": 14.4, "highest_NQR_line_MHz": 7.5}, "Rb3": {"Vzz_1e21_V_per_m2": 4.55, "asymmetry": 0.65, "Vzz_axis": "along b", "isotope": "87Rb", "quadrupole_coupling_size_MHz": 14.7, "highest_NQR_line_MHz": 7.83}, "Si": {"Vzz_1e21_V_per_m2": -2.43, "asymmetry": 0.01}, "S1": {"Vzz_1e21_V_per_m2": 11.0, "asymmetry": 0.1, "isotope": "33S", "quadrupole_coupling_size_MHz": 18.5, "highest_NQR_line_MHz": 9.26}, "S2": {"Vzz_1e21_V_per_m2": 10.7, "asymmetry": 0.09, "isotope": "33S", "quadrupole_coupling_size_MHz": 17.9, "highest_NQR_line_MHz": 8.98}}}, "structure": {"cell": {"a": 8.873, "b": 12.675, "c": 8.246, "beta": 115.83}, "sites": [["Rb", "4e", 0.25, 0.25, 0], ["Rb", "4h", 0, 0.171, 0.5], ["Rb", "4i", 0.2747, 0, 0.314], ["Si", "4i", 0.3873, 0, 0.8503], ["S", "4i", 0.1492, 0, 0.861], ["S", "8j", 0.0933, 0.3616, 0.2894]], "relaxed_in": "r²SCAN+rVV10", "starting_structure": "a calculated one, made by putting other elements into a structure from the Materials Project or the Crystallography Open Database and relaxing it with the learned potential PET-OMat"}, "ground_state": {"method": "r²SCAN+rVV10", "program": "dft", "energy_above_hull_meV_per_atom": 0, "magnetic_order": "none"}, "notes_on_the_results": {"notes": ["Where the asymmetry is near 1, Vzz's sign and axis say little."]}, "run_times": {"this_property": ["r²SCAN+rVV10 single point with electric field gradients (14 atoms, 84 k-points): 9 s on 16 vCPUs (Intel Xeon)."]}}